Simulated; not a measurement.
{"formula": "FrZnBP2O8", "space_group": "P-1", "property": "electric field gradients and quadrupole couplings", "method": {"name": "r²SCAN", "program": "dft", "known_error": "In our tests on 74 crystals, 83 quadrupole couplings of various elements lay typically 10% from the measured ones, and within 25% four times in five, though small ones can be far off."}, "notes": ["The gradients are for atoms at rest. Vzz is the tensor's principal value of largest size. A coupling is the size of eQVzz/h, for the isotope's tabulated quadrupole moment Q (Stone, IAEA, INDC(NDS)-0833, 2021). A site's number counts its element's sites in the structure's order.", "We haven't compared a gradient at Fr with measurement, so the known error doesn't cover it.", "The values leave out spin–orbit coupling.", "The remaining notes are on the crystal's structure and ground state.", "Nearly all the compounds of Fr from which the hull is built are copies of like elements' compounds, so a missing competing phase is likelier than usual.", "The gap in r²SCAN is typically 20 to 30% too narrow, by our tests."], "caution": "Some of these results are doubtful; see the notes after them.", "structure": {"cell": {"a": 7.549, "b": 8.022, "c": 8.106, "alpha": 117.77, "beta": 103.14, "gamma": 104.85}, "sites": [["Fr", "2i", 0.2391, 0.355, 0.0961], ["Zn", "2i", 0.295, 0.7081, 0.7559], ["B", "2i", 0.2037, 0.9383, 0.4349], ["P", "2i", 0.06, 0.2311, 0.4434], ["P", "2i", 0.4599, 0.9078, 0.2306], ["O", "2i", 0.0455, 0.7641, 0.4105], ["O", "2i", 0.0805, 0.795, 0.7435], ["O", "2i", 0.1061, 0.0372, 0.356], ["O", "2i", 0.2516, 0.4281, 0.5626], ["O", "2i", 0.2981, 0.838, 0.3031], ["O", "2i", 0.3441, 0.0893, 0.6479], ["O", "2i", 0.3952, 0.7316, 0.0117], ["O", "2i", 0.4907, 0.1172, 0.2649]], "relaxed_in": "r²SCAN", "starting_structure": "a guess, made by putting other elements into another crystal's structure, with its cell estimated from like compounds, by learned potentials and a fit to DFT's volumes"}, "values": {"sites": {"Fr": {"Vzz_1e21_V_per_m2": 8.29, "asymmetry": 0.52}, "Zn": {"Vzz_1e21_V_per_m2": -1.87, "asymmetry": 0.41, "isotope": "67Zn", "quadrupole_coupling_size_MHz": 5.5, "highest_NQR_line_MHz": 1.6}, "B": {"Vzz_1e21_V_per_m2": 0.136, "asymmetry": 0.6, "Vzz_axis": "at 47° to its shortest bond (to O)", "isotope": "11B", "quadrupole_coupling_size_MHz": 0.134, "highest_NQR_line_MHz": 0.071}, "P1": {"Vzz_1e21_V_per_m2": 3.26, "asymmetry": 0.71}, "P2": {"Vzz_1e21_V_per_m2": -2.94, "asymmetry": 0.92}, "O1": {"Vzz_1e21_V_per_m2": 11.6, "asymmetry": 0.45, "isotope": "17O", "quadrupole_coupling_size_MHz": 7.2, "highest_NQR_line_MHz": 2.08}, "O2": {"Vzz_1e21_V_per_m2": 9.2, "asymmetry": 0.46, "isotope": "17O", "quadrupole_coupling_size_MHz": 5.7, "highest_NQR_line_MHz": 1.65}, "O3": {"Vzz_1e21_V_per_m2": 12.5, "asymmetry": 0.33, "isotope": "17O", "quadrupole_coupling_size_MHz": 7.75, "highest_NQR_line_MHz": 2.28}, "O4": {"Vzz_1e21_V_per_m2": 9.29, "asymmetry": 0.44, "isotope": "17O", "quadrupole_coupling_size_MHz": 5.75, "highest_NQR_line_MHz": 1.67}, "O5": {"Vzz_1e21_V_per_m2": 12.4, "asymmetry": 0.32, "isotope": "17O", "quadrupole_coupling_size_MHz": 7.68, "highest_NQR_line_MHz": 2.26}, "O6": {"Vzz_1e21_V_per_m2": 11.9, "asymmetry": 0.43, "isotope": "17O", "quadrupole_coupling_size_MHz": 7.39, "highest_NQR_line_MHz": 2.15}, "O7": {"Vzz_1e21_V_per_m2": 9.32, "asymmetry": 0.32, "isotope": "17O", "quadrupole_coupling_size_MHz": 5.77, "highest_NQR_line_MHz": 1.7}, "O8": {"Vzz_1e21_V_per_m2": 9.06, "asymmetry": 0.32, "isotope": "17O", "quadrupole_coupling_size_MHz": 5.61, "highest_NQR_line_MHz": 1.65}}}, "ground_state": {"method": "r²SCAN", "program": "dft", "energy_above_hull_meV_per_atom": 0, "magnetic_order": "none"}, "notes_on_the_results": {"notes": ["By Löwdin's projections, B's p orbital along the axis of Vzz holds 0.57 electrons, and the two across it 0.58 each on average. These counts move charge from anions to cations, so they compare only between sites with like neighbours, and to about 0.03 electron. In our tests an imbalance of under 0.2 electron followed the gradient poorly.", "Where the asymmetry is near 1, Vzz's sign and axis say little."]}, "run_times": {"this_property": ["r²SCAN single point with electric field gradients (26 atoms, 5×5×5 k-mesh): 31 s on 16 vCPUs (Intel Xeon).", "r²SCAN single point (26 atoms, 5×5×5 k-mesh): 17 s on 16 vCPUs (AMD EPYC).", "Together these used 13 vCPU-minutes."]}}